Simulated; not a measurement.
{"material": "β-Al₀.₅Ga₁.₅O₃/β-Al₁.₂₅Ga₀.₇₅O₃ on β-Al₁.₂₅In₀.₂₅Ga₀.₅O₃(−201)", "family": "junctions of β-Ga₂O₃'s alloys", "design": {"substrate": "beta-Al1.25In0.25Ga0.5O3", "face": "-201", "first": "beta-Al0.5Ga1.5O3", "second": "beta-Al1.25Ga0.75O3"}, "junction": "β-Al₀.₅Ga₁.₅O₃/β-Al₁.₂₅Ga₀.₇₅O₃ on β-Al₁.₂₅In₀.₂₅Ga₀.₅O₃(−201)", "structure": "β-gallia", "substrate": "β-Al₁.₂₅In₀.₂₅Ga₀.₅O₃", "face": "(−201)", "method": {"program": "dft", "version": "0.2.0 for most permittivities and relaxations of superlattices", "settings": "PAW at 520 eV. Each layer is relaxed in r²SCAN as a strained bulk crystal. Its band edges are those of a dielectric-dependent hybrid, which is PBE0 with its share of exact exchange set once to the inverse of the layer's electronic permittivity in r²SCAN. r²SCAN adds the shifts from a finer k-mesh and from spin–orbit coupling. The potentials at the atoms of an r²SCAN superlattice line up the two layers, whose middles are held while the interfaces relax, and the barriers are the mean of its two interfaces'."}, "check_against_measurements": {"summary": "The barrier for electrons was compared with 10 measured junctions of β-(Al,Ga)₂O₃ on β-Ga₂O₃ (Bhuiyan et al., 2020, 2021 and 2023; Wakabayashi et al., 2018), each a valence offset from photoemission plus measured gaps, with up to 52% Al, which was rounded to eighths. Its mean error was 0.07 eV in a value and 0.12 eV in a change between two junctions, but nine of the ten come from one laboratory and are uncertain by 0.15 to 0.2 eV, and four are on (100), which isn't offered here since its calculated value depends by up to 0.2 eV on where the alloy's cell is cut. The barrier for holes, on which the type of alignment rests, failed its check, and the face's effect, alloys with In or more Al, other substrates and the gaps are unchecked.", "properties": {"barrier for electrons": {"bar": "met", "least_change_taken_as_resolved": "0.2 eV"}}, "failed": {"barrier for holes": "an error in a change of 0.133 eV, against a bar of 0.06 and 0.125 for predicting no change"}}, "warnings": "An alloy is one small ordered cell, the interfaces are undoped, and the atoms don't vibrate. Whether a layer could be grown, or would relax its strain, separate or take another structure, is untested.", "definitions": "The barrier for electrons is the second layer's conduction edge less the first's, and that for holes is the first's valence edge less the second's. Of the four methods, the last is the result, and the only one that the check against measurements speaks of. The substrate only sets the lattice in the plane. Strain is positive under tension, against a lattice that in an alloy is interpolated linearly between calculated ones.", "barriers_from_the_first_layer_into_the_second_eV": {"r²SCAN": {"electrons": 0.66, "holes": 0.043}, "HSE06": {"electrons": 0.618, "holes": 0.072}, "dielectric-dependent hybrid": {"electrons": 0.717, "holes": 0.248}, "that hybrid with spin–orbit coupling": {"electrons": 0.717, "holes": 0.248}}, "calculated_alignment": "straddling (type I)", "layers": [{"material": "β-Al₀.₅Ga₁.₅O₃", "is_an_ordered_model_of_an_alloy": true, "strains_along_the_cell_vectors_in_the_plane_percent": [0.36, -0.07], "principal_strains_in_the_plane_percent": [-0.07, 0.36], "strain_along_the_growth_percent": -0.17, "mean_bonds_A": {"Al–O": 1.942, "Ga–O": 1.991, "Ga–O in tetrahedra": 1.844}, "electronic_permittivity_r2scan": 3.56, "share_of_exact_exchange": 0.281, "orbitals_of_the_edges_r2scan": {"valence": {"O 2p": 0.984, "Ga 3d": 0.011}, "conduction": {"O 2s": 0.307, "O 2p": 0.046, "Al 3s": 0.075, "Ga 4s": 0.56, "Ga 4p": 0.012}}, "gap_eV": {"r²SCAN": 3.351, "HSE06": 4.483, "dielectric-dependent hybrid": 5.534, "that hybrid with spin–orbit coupling": 5.535}, "structure_before_relaxing_A": {"symbols": ["O", "O", "O", "O", "O", "O", "O", "O", "O", "O", "O", "O", "Al", "Ga", "Al", "Ga", "Ga", "Ga", "Ga", "Ga"], "cell": [[14.651088, 0.0, 0.0], [0.0, 3.005, 0.0], [3.395325, 0.0, 4.647832]], "positions": [[3.271424, 0.0, 1.008579], [10.596968, 1.5025, 1.008579], [12.98063, 0.0, 1.022523], [5.655086, 1.5025, 1.022523], [8.166701, 0.0, 1.231675], [15.492245, 1.5025, 1.231675], [9.879713, 0.0, 3.416156], [2.554169, 1.5025, 3.416156], [5.065783, 0.0, 3.625309], [12.391328, 1.5025, 3.625309], [14.77499, 0.0, 3.639252], [7.449446, 1.5025, 3.639252], [5.001742, 0.0, 0.027887], [12.327286, 1.5025, 0.027887], [13.044672, 0.0, 4.619945], [5.719128, 1.5025, 4.619945], [14.639691, 0.0, 1.789415], [7.314147, 1.5025, 1.789415], [3.406723, 0.0, 2.858416], [10.732267, 1.5025, 2.858416]]}, "structure_after_relaxing_A": {"symbols": ["O", "O", "O", "O", "O", "O", "O", "O", "O", "O", "O", "O", "Al", "Ga", "Al", "Ga", "Ga", "Ga", "Ga", "Ga"], "cell": [[14.651088, 0.0, 0.0], [0.0, 3.005, 0.0], [3.412394, 0.0, 4.643964]], "positions": [[3.351406, 0.0, 0.984702], [10.549781, 1.5025, 1.005979], [12.964207, -0.0, 1.038994], [5.672717, 1.5025, 0.96142], [8.205158, 0.0, 1.191939], [15.511802, 1.5025, 1.222441], [9.858324, -0.0, 3.452025], [2.551681, 1.5025, 3.421522], [5.099276, -0.0, 3.60497], [12.390766, 1.5025, 3.682544], [14.712077, -0.0, 3.659261], [7.513702, 1.5025, 3.637985], [5.025661, 0.0, 0.001116], [12.294865, 1.5025, 0.021634], [13.037822, -0.0, 4.642848], [5.768618, 1.5025, 4.622329], [14.628962, -0.0, 1.798452], [7.321994, 1.5025, 1.771875], [3.434521, -0.0, 2.845512], [10.741488, 1.5025, 2.872089]]}}, {"material": "β-Al₁.₂₅Ga₀.₇₅O₃", "is_an_ordered_model_of_an_alloy": true, "strains_along_the_cell_vectors_in_the_plane_percent": [1.79, 1.59], "principal_strains_in_the_plane_percent": [1.59, 1.79], "strain_along_the_growth_percent": -1.14, "mean_bonds_A": {"Al–O": 1.949, "Al–O in tetrahedra": 1.793, "Ga–O in tetrahedra": 1.846}, "electronic_permittivity_r2scan": 3.27, "share_of_exact_exchange": 0.306, "orbitals_of_the_edges_r2scan": {"valence": {"O 2p": 0.977, "Al 3p": 0.007, "Ga 4p": 0.007}, "conduction": {"O 2s": 0.307, "O 2p": 0.062, "Al 3s": 0.248, "Ga 4s": 0.374}}, "gap_eV": {"r²SCAN": 4.054, "HSE06": 5.174, "dielectric-dependent hybrid": 6.499, "that hybrid with spin–orbit coupling": 6.499}, "structure_before_relaxing_A": {"symbols": ["O", "O", "O", "O", "O", "O", "O", "O", "O", "O", "O", "O", "Al", "Al", "Al", "Al", "Al", "Ga", "Ga", "Ga"], "cell": [[14.651088, 0.0, 0.0], [0.0, 3.005, 0.0], [3.323272, 0.0, 4.548295]], "positions": [[3.255788, 0.0, 0.98698], [10.581332, 1.5025, 0.98698], [12.964779, 0.0, 1.000625], [5.639234, 1.5025, 1.000625], [8.147607, 0.0, 1.205298], [15.473151, 1.5025, 1.205298], [9.826753, 0.0, 3.342997], [2.501209, 1.5025, 3.342997], [5.009582, 0.0, 3.54767], [12.335126, 1.5025, 3.54767], [14.718572, 0.0, 3.561315], [7.393028, 1.5025, 3.561315], [5.00131, 0.0, 0.02729], [12.326854, 1.5025, 0.02729], [12.97305, 0.0, 4.521005], [5.647506, 1.5025, 4.521005], [14.61195, 0.0, 1.751094], [7.286406, 1.5025, 1.751094], [3.36241, 0.0, 2.797202], [10.687954, 1.5025, 2.797202]]}, "structure_after_relaxing_A": {"symbols": ["O", "O", "O", "O", "O", "O", "O", "O", "O", "O", "O", "O", "Al", "Al", "Al", "Al", "Al", "Ga", "Ga", "Ga"], "cell": [[14.651088, 0.0, 0.0], [0.0, 3.005, 0.0], [3.418424, 0.0, 4.541799]], "positions": [[3.279548, 0.0, 0.972539], [10.651944, 1.5025, 0.954398], [13.048349, 0.0, 0.949127], [5.63918, 1.5025, 0.96217], [8.23252, 0.0, 1.152765], [15.475777, 1.5025, 1.198831], [9.842225, 0.0, 3.380867], [2.518967, 1.5025, 3.361472], [5.078098, 0.0, 3.616732], [12.424855, 1.5025, 3.579033], [14.77566, 0.0, 3.525314], [7.431403, 1.5025, 3.581489], [4.964871, 0.0, 0.011618], [12.333524, 1.5025, 0.016689], [13.110524, 0.0, 4.506696], [5.735187, 1.5025, 4.559975], [14.656127, 0.0, 1.718437], [7.320654, 1.5025, 1.711906], [3.424855, 0.0, 2.833028], [10.750854, 1.5025, 2.824899]]}}], "superlattice": {"thicknesses_A": {"β-Al₀.₅Ga₁.₅O₃": 13.9, "β-Al₁.₂₅Ga₀.₇₅O₃": 13.6}, "atoms_held": [1, 4, 7, 10, 13, 16, 19, 22, 25, 28, 31, 34, 37, 40, 43, 46, 49, 52, 55, 58, 61, 64, 67, 70, 73, 76, 79, 82, 85, 88, 91, 94, 97, 100, 103, 106, 109, 112, 115, 118], "structure_before_relaxing_A": {"symbols": ["O", "O", "O", "O", "O", "O", "O", "O", "O", "O", "O", "O", "O", "O", "O", "O", "O", "O", "O", "O", "O", "O", "O", "O", "O", "O", "O", "O", "O", "O", "O", "O", "O", "O", "O", "O", "Al", "Al", "Al", "Ga", "Ga", "Ga", "Al", "Al", "Al", "Ga", "Ga", "Ga", "Ga", "Ga", "Ga", "Ga", "Ga", "Ga", "Ga", "Ga", "Ga", "Ga", "Ga", "Ga", "O", "O", "O", "O", "O", "O", "O", "O", "O", "O", "O", "O", "O", "O", "O", "O", "O", "O", "O", "O", "O", "O", "O", "O", "O", "O", "O", "O", "O", "O", "O", "O", "O", "O", "O", "O", "Al", "Al", "Al", "Al", "Al", "Al", "Al", "Al", "Al", "Al", "Al", "Al", "Al", "Al", "Al", "Ga", "Ga", "Ga", "Ga", "Ga", "Ga", "Ga", "Ga", "Ga"], "cell": [[14.651088, 0.0, 0.0], [0.0, 3.005, 0.0], [5.841366, 0.0, 27.557289]], "positions": [[3.351406, 0.0, 0.984702], [6.7638, 0.0, 5.628666], [10.176194, 0.0, 10.27263], [10.549781, 1.5025, 1.005979], [13.962175, 1.5025, 5.649943], [2.723481, 1.5025, 10.293907], [12.964207, 0.0, 1.038994], [1.725513, 0.0, 5.682958], [5.137907, 0.0, 10.326922], [5.672717, 1.5025, 0.96142], [9.085111, 1.5025, 5.605384], [12.497505, 1.5025, 10.249348], [8.205158, 0.0, 1.191939], [11.617552, 0.0, 5.835903], [15.029946, 0.0, 10.479867], [0.860714, 1.5025, 1.222441], [4.273108, 1.5025, 5.866405], [7.685502, 1.5025, 10.510369], [9.858324, 0.0, 3.452025], [13.270718, 0.0, 8.095989], [16.683112, 0.0, 12.739953], [2.551681, 1.5025, 3.421522], [5.964075, 1.5025, 8.065486], [9.376469, 1.5025, 12.70945], [5.099276, 0.0, 3.60497], [8.51167, 0.0, 8.248934], [11.924064, 0.0, 12.892898], [12.390766, 1.5025, 3.682544], [15.80316, 1.5025, 8.326508], [4.564466, 1.5025, 12.970472], [14.712077, 0.0, 3.659261], [3.473383, 0.0, 8.303225], [6.885777, 0.0, 12.947189], [7.513702, 1.5025, 3.637985], [10.926096, 1.5025, 8.281949], [14.33849, 1.5025, 12.925913], [5.025661, 0.0, 0.001116], [8.438055, 0.0, 4.64508], [11.850449, 0.0, 9.289044], [12.294865, 1.5025, 0.021634], [1.056171, 1.5025, 4.665598], [4.468565, 1.5025, 9.309562], [13.037822, 0.0, 4.642848], [16.450216, 0.0, 9.286812], [5.211522, 0.0, 13.930776], [5.768618, 1.5025, 4.622329], [9.181012, 1.5025, 9.266293], [12.593406, 1.5025, 13.910257], [14.628962, 0.0, 1.798452], [3.390268, 0.0, 6.442416], [6.802662, 0.0, 11.08638], [7.321994, 1.5025, 1.771875], [10.734388, 1.5025, 6.415839], [14.146782, 1.5025, 11.059803], [3.434521, 0.0, 2.845512], [6.846915, 0.0, 7.489476], [10.259309, 0.0, 12.13344], [10.741488, 1.5025, 2.872089], [14.153882, 1.5025, 7.516053], [2.915188, 1.5025, 12.160017], [13.51673, 0.0, 14.904431], [16.935154, 0.0, 19.44623], [5.70249, 0.0, 23.988029], [6.238038, 1.5025, 14.88629], [9.656462, 1.5025, 19.428089], [13.074886, 1.5025, 23.969888], [8.634443, 0.0, 14.881019], [12.052867, 0.0, 19.422818], [15.471291, 0.0, 23.964617], [15.876362, 1.5025, 14.894062], [4.643698, 1.5025, 19.435861], [8.062122, 1.5025, 23.97766], [3.818614, 0.0, 15.084657], [7.237038, 0.0, 19.626456], [10.655462, 0.0, 24.168255], [11.061871, 1.5025, 15.130723], [14.480295, 1.5025, 19.672522], [17.898719, 1.5025, 24.214321], [5.428319, 0.0, 17.312759], [8.846743, 0.0, 21.854558], [12.265167, 0.0, 26.396357], [12.756149, 1.5025, 17.293364], [16.174573, 1.5025, 21.835163], [19.592997, 1.5025, 26.376962], [15.31528, 0.0, 17.548624], [18.733704, 0.0, 22.090423], [7.50104, 0.0, 26.632222], [8.010949, 1.5025, 17.510925], [11.429373, 1.5025, 22.052724], [14.847797, 1.5025, 26.594523], [10.361754, 0.0, 17.457206], [13.780178, 0.0, 21.999005], [17.198602, 0.0, 26.540804], [17.668585, 1.5025, 17.513381], [6.435921, 1.5025, 22.05518], [9.854345, 1.5025, 26.596979], [15.202053, 0.0, 13.94351], [3.969389, 0.0, 18.485309], [7.387813, 0.0, 23.027108], [7.919618, 1.5025, 13.948581], [11.338042, 1.5025, 18.49038], [14.756466, 1.5025, 23.032179], [8.696618, 0.0, 18.438588], [12.115042, 0.0, 22.980387], [15.533466, 0.0, 27.522186], [15.972369, 1.5025, 18.491867], [19.390793, 1.5025, 23.033666], [2.316763, 1.5025, 0.018176], [10.242221, 0.0, 15.650329], [13.660645, 0.0, 20.192128], [17.079069, 0.0, 24.733927], [17.557836, 1.5025, 15.643798], [6.325172, 1.5025, 20.185597], [9.743596, 1.5025, 24.727396], [13.662037, 0.0, 16.76492], [17.080461, 0.0, 21.306719], [5.847797, 0.0, 25.848518], [6.336948, 1.5025, 16.756791], [9.755372, 1.5025, 21.29859], [13.173796, 1.5025, 25.840389]]}, "structure_after_relaxing_A": {"symbols": ["O", "O", "O", "O", "O", "O", "O", "O", "O", "O", "O", "O", "O", "O", "O", "O", "O", "O", "O", "O", "O", "O", "O", "O", "O", "O", "O", "O", "O", "O", "O", "O", "O", "O", "O", "O", "Al", "Al", "Al", "Ga", "Ga", "Ga", "Al", "Al", "Al", "Ga", "Ga", "Ga", "Ga", "Ga", "Ga", "Ga", "Ga", "Ga", "Ga", "Ga", "Ga", "Ga", "Ga", "Ga", "O", "O", "O", "O", "O", "O", "O", "O", "O", "O", "O", "O", "O", "O", "O", "O", "O", "O", "O", "O", "O", "O", "O", "O", "O", "O", "O", "O", "O", "O", "O", "O", "O", "O", "O", "O", "Al", "Al", "Al", "Al", "Al", "Al", "Al", "Al", "Al", "Al", "Al", "Al", "Al", "Al", "Al", "Ga", "Ga", "Ga", "Ga", "Ga", "Ga", "Ga", "Ga", "Ga"], "cell": [[14.651088, 0.0, 0.0], [0.0, 3.005, 0.0], [5.841366, 0.0, 27.557289]], "positions": [[3.307678, 0.0, 0.995114], [6.7638, 0.0, 5.628666], [10.169719, 0.0, 10.277911], [10.560975, 1.5025, 1.001195], [13.962175, 1.5025, 5.649943], [2.727015, 1.5025, 10.293226], [12.978765, 0.0, 1.034903], [1.725513, 0.0, 5.682958], [5.143764, 0.0, 10.333671], [5.653747, 1.5025, 0.988991], [9.085111, 1.5025, 5.605384], [12.494458, 1.5025, 10.245289], [8.202779, 0.0, 1.192003], [11.617552, 0.0, 5.835903], [15.031477, 0.0, 10.478319], [0.912062, 1.5025, 1.210531], [4.273108, 1.5025, 5.866405], [7.679072, 1.5025, 10.498465], [9.857149, 0.0, 3.445617], [13.270718, 0.0, 8.095989], [16.694881, 0.0, 12.735815], [2.555891, 1.5025, 3.434673], [5.964075, 1.5025, 8.065486], [9.315169, 1.5025, 12.709675], [5.100543, 0.0, 3.605672], [8.51167, 0.0, 8.248934], [11.8759, 0.0, 12.900283], [12.390634, 1.5025, 3.684405], [15.80316, 1.5025, 8.326508], [4.601803, 1.5025, 12.947652], [14.715937, 0.0, 3.647579], [3.473383, 0.0, 8.303225], [6.952428, 0.0, 12.960858], [7.514569, 1.5025, 3.640466], [10.926096, 1.5025, 8.281949], [14.317369, 1.5025, 12.911941], [4.991292, 0.0, 0.041396], [8.438055, 0.0, 4.64508], [11.8467, 0.0, 9.290113], [12.294402, 1.5025, 0.014603], [1.056171, 1.5025, 4.665598], [4.474493, 1.5025, 9.313102], [13.039562, 0.0, 4.639772], [16.450216, 0.0, 9.286812], [5.267409, 0.0, 13.897161], [5.768453, 1.5025, 4.625655], [9.181012, 1.5025, 9.266293], [12.548075, 1.5025, 13.914009], [14.657717, 0.0, 1.780051], [3.390268, 0.0, 6.442416], [6.812245, 0.0, 11.099045], [7.320494, 1.5025, 1.777314], [10.734388, 1.5025, 6.415839], [14.143348, 1.5025, 11.047678], [3.432179, 0.0, 2.855998], [6.846915, 0.0, 7.489476], [10.2072, 0.0, 12.142194], [10.745121, 1.5025, 2.873081], [14.153882, 1.5025, 7.516053], [2.933758, 1.5025, 12.156217], [13.56476, 0.0, 14.89329], [16.935154, 0.0, 19.44623], [5.707515, 0.0, 23.985947], [6.227732, 1.5025, 14.892323], [9.656462, 1.5025, 19.428089], [13.070973, 1.5025, 23.970051], [8.620959, 0.0, 14.88363], [12.052867, 0.0, 19.422818], [15.465086, 0.0, 23.95733], [15.898612, 1.5025, 14.865073], [4.643698, 1.5025, 19.435861], [8.064405, 1.5025, 23.982549], [3.823945, 0.0, 15.084735], [7.237038, 0.0, 19.626456], [10.653283, 0.0, 24.169091], [11.010452, 1.5025, 15.144934], [14.480295, 1.5025, 19.672522], [17.900874, 1.5025, 24.223339], [5.429498, 0.0, 17.319662], [8.846743, 0.0, 21.854558], [12.255964, 0.0, 26.399085], [12.753151, 1.5025, 17.281404], [16.174573, 1.5025, 21.835163], [19.656041, 1.5025, 26.383314], [15.314686, 0.0, 17.548012], [18.733704, 0.0, 22.090423], [7.549432, 0.0, 26.630642], [8.011379, 1.5025, 17.510163], [11.429373, 1.5025, 22.052724], [14.812708, 1.5025, 26.617187], [10.358483, 0.0, 17.466998], [13.780178, 0.0, 21.999005], [17.132916, 0.0, 26.527686], [17.668381, 1.5025, 17.510569], [6.435921, 1.5025, 22.05518], [9.878493, 1.5025, 26.610987], [15.239936, 0.0, 13.901105], [3.969389, 0.0, 18.485309], [7.391362, 0.0, 23.025794], [7.917872, 1.5025, 13.954768], [11.338042, 1.5025, 18.49038], [14.750496, 1.5025, 23.028206], [8.695528, 0.0, 18.442223], [12.115042, 0.0, 22.980387], [15.478667, 0.0, 27.556673], [15.972695, 1.5025, 18.48879], [19.390793, 1.5025, 23.033666], [2.364695, 1.5025, 0.018329], [10.213564, 0.0, 15.66589], [13.660645, 0.0, 20.192128], [17.0678, 0.0, 24.723785], [17.561979, 1.5025, 15.637909], [6.325172, 1.5025, 20.185597], [9.747507, 1.5025, 24.740201], [13.665105, 0.0, 16.754961], [17.080461, 0.0, 21.306719], [5.90125, 0.0, 25.841951], [6.333862, 1.5025, 16.757281], [9.755372, 1.5025, 21.29859], [13.157142, 1.5025, 25.842701]]}}, "run_times": ["r²SCAN relaxation of a strained layer in the DFT code, 2 runs (20 atoms): 35 to 58 s each on 16 vCPUs (AMD EPYC, Intel Xeon).", "r²SCAN bands and permittivity of a strained layer in the DFT code, 2 runs (20 atoms): 38 to 56 s each on 16 vCPUs (AMD EPYC, Intel Xeon).", "r²SCAN, HSE06, dielectric-dependent hybrid and spin–orbit levels of a strained layer in the DFT code, 2 runs (20 atoms): 33 to 34 s each on 16 vCPUs (AMD EPYC).", "r²SCAN relaxation of the superlattice (120 atoms): 89 s on 16 vCPUs (Intel Xeon)."]}